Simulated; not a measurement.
{"formula": "In6Sn", "space_group": "R-3", "property": "electric field gradients and quadrupole couplings", "method": {"name": "r²SCAN", "program": "dft", "known_error": "In our tests on 74 crystals, 83 quadrupole couplings of various elements lay typically 10% from the measured ones, and within 25% four times in five, though small ones can be far off."}, "notes": ["The gradients are for atoms at rest. Vzz is the tensor's principal value of largest size. A coupling is the size of eQVzz/h, for the isotope's tabulated quadrupole moment Q (Stone, IAEA, INDC(NDS)-0833, 2021).", "Spin–orbit coupling is left out, which can move the gradients at and beside In and Sn. In our tests it moved some heavy elements' by next to nothing, and Bi's in Bi₂Se₃ by over half.", "The remaining notes are on the crystal's structure and ground state.", "r²SCAN puts grey tin, the reference for Sn, about 0.1 eV per atom too far below white tin, the metal (against the real difference in Mehl et al., arXiv:2010.07168). So a metal's formation energy can be about 0.1 eV too high for each Sn atom, as our fit to measured intermetallics also finds, with a wide scatter. That changes its energy above the hull only where elemental Sn is a competing phase."], "caution": "Some of these results are doubtful; see the notes after them.", "values": {"sites": {"In": {"Vzz_1e21_V_per_m2": -6.56, "asymmetry": 0.21, "Vzz_axis": "at 27° to its shortest bond (to In)", "isotope": "115In", "quadrupole_coupling_size_MHz": 122, "highest_NQR_line_MHz": 20.3}, "Sn": {"Vzz_1e21_V_per_m2": -5.1, "asymmetry": 0.0}}}, "structure": {"cell": {"a": 14.569, "c": 3.075}, "sites": [["In", "18f", 0.0478, 0.2416, 0.958], ["Sn", "3a", 0, 0, 0]], "relaxed_in": "r²SCAN", "starting_structure": "a calculated one from the Alexandria database"}, "ground_state": {"method": "r²SCAN", "program": "dft", "energy_above_hull_meV_per_atom": 20, "magnetic_order": "none"}, "notes_on_the_results": {"notes": ["By Löwdin's projections, In's p orbital along the axis of Vzz holds 0.64 electrons, and the two across it 0.55 each on average. These counts move charge from anions to cations, so they compare only between sites with like neighbours, and to about 0.03 electron. In our tests an imbalance of under 0.2 electron followed the gradient poorly.", "At Sn, a coarser mesh of k-points may change the gradient by up to a quarter, or by 0.04 × 10²¹ V/m² where it is small.", "The remaining notes are on the crystal's structure and ground state.", "The crystal's relaxation moved far from the starting structure."]}, "run_times": {"this_property": ["r²SCAN single point with electric field gradients, 2 runs (7 atoms): 12 s (1,250 k-points) and 23 s (2,744 k-points) on 16 vCPUs (AMD EPYC).", "r²SCAN single point (7 atoms, 625 k-points): 28 s on 4 vCPUs (AMD EPYC).", "Together these used 11 vCPU-minutes."]}}